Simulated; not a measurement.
{"formula": "PtO2", "space_group": "P-3m1", "property": "refractive index and optical absorption", "method": {"name": "r²SCAN+rVV10 by independent particles, moved to HSE06's gap, without excitons, local fields, phonons or spin–orbit coupling", "program": "dft", "known_error": "In our tests on 54 crystals with direct gaps over 1.2 eV, it missed the refractive index measured below the gap by 3% on average, while Abbe numbers were about a quarter too high, and absorption near the edge was often only half the measured."}, "notes": ["Local fields would lower the index and the absorption most for light polarised perpendicular to its layers. In our tests on four layered semiconductors, that index less the one within the layers was 0.2 to 0.6 too high, so a large birefringence may be half the real one, and a small one many times too small or of the wrong sign. If p, d or f levels of Pt form a band edge, spin–orbit coupling mixes them, which can brighten a weak or forbidden transition, though not one that parity forbids.", "If this gap lies between the filled and the empty d levels of Pt, excitations within that shell can absorb light far below it.", "The onsets share the error of HSE06's gap. We have no test on such crystals, and in our tests on nine compounds of Pd, Pt or Ir without moments, none an oxide, fluoride or chloride, HSE06 missed the measured gap by 0.3 eV on average, either way.", "Coordinates of k are in the reciprocal axes of the conventional cell.", "The remaining notes are on the crystal's structure and ground state.", "A real form can lie above another if it is made at high pressure or temperature. DFT can also misrank two forms, as r²SCAN puts rutile above anatase, and hcp Co above bcc.", "In our tests on compounds of Rh, Ir, Pd, Pt or Au with oxygen or a halogen, the gap in r²SCAN+rVV10 was typically 30 to 50% narrower than HSE06's, which may itself be too wide."], "structure": {"cell": {"a": 3.122, "c": 4.024}, "sites": [["Pt", "1a", 0, 0, 0], ["O", "2d", "1/3", "2/3", 0.2308]], "relaxed_in": "r²SCAN+rVV10", "starting_structure": "a calculated one from the Materials Project"}, "values": {"refractive_index_at_long_wavelengths": 2.69, "electronic_permittivity": 7.22, "refractive_index_at_589_nm": 2.84, "refractive_index_at_589_nm_by_polarisation": {"across c": 3.07, "along c": 2.32}, "birefringence_at_long_wavelengths": 0.652, "birefringence_at_589_nm": 0.743, "abbe_number": 14, "onset_of_direct_absorption_at_1_per_μm_eV": 3.6, "onset_above_band_gap_eV": 0.63, "onset_of_direct_absorption_at_10_per_μm_eV": 3.73, "direct_absorption_at_589_nm_per_μm": 0, "efficiency_of_an_ideal_solar_cell_0.5_μm_thick_by_direct_absorption_percent": 0.7}, "ground_state": {"method": "r²SCAN+rVV10", "program": "dft", "energy_above_hull_meV_per_atom": 69, "magnetic_order": "none"}, "notes_on_the_results": {"notes": ["Every transition is moved up by 1.29 eV, which makes the least direct gap 3.60 eV, as in HSE06. The band gap in HSE06 is 2.97 eV, and without phonons nothing is absorbed between the two.", "The transition across r²SCAN+rVV10's least direct gap, at a point near k = (0, 0.27, 0.33), is weak: its Kane energy 2|p|²/m is 0.33 eV, as a mean over polarisations (0.16 across c and 0.66 along c). The first transition at that point whose mean Kane energy is 1 eV or more lies 2.16 eV higher.", "The polarisations' onsets lie close together: their spread, from where one reaches 1 per μm to where all do, is 0.01 eV.", "Up to 11 eV, the mean ε₂, smoothed, has peaks of 10 at 4.9 eV, 14 at 6.4 eV and 6.8 at 9.0 eV.", "Sunlight (AM1.5G) offers 2.0 mA/cm² above the band gap of 2.97 eV, of which a film 500 nm thick on a mirror, with no reflection at its front, absorbs 0.3 by direct transitions. With only the radiative loss of a perfect absorber with that gap, a film's efficiency would be 0.7%. With so indirect a gap a real film also absorbs with a phonon's help, as silicon does, and could be far more efficient.", "Spin–orbit coupling, which is left out, widens the band gap by 0.07 eV, but hardly changes the least direct one.", "The remaining notes are on the crystal's structure and ground state.", "The crystal lies 69 meV per atom above another structure of this formula, a measured one (COD 1530633) in space group Pnnm."]}, "run_times": {"this_property": ["HSE06 single point with band energies (3 atoms, 288 k-points, bands at 4 k-points): 7 s on 16 vCPUs (AMD EPYC).", "r²SCAN+rVV10 single point with independent-particle optics, 2 runs (3 atoms, 525 k-points): 5 s (1 k-point for the optics, 10 empty bands) and 30 s (14 empty bands) on 4 vCPUs (AMD EPYC).", "Together these used 4.2 vCPU-minutes."]}}